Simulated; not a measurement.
{"molecule": "SeHPh", "what": "The cross section and rate for the ionisation of hydrido(phenyl)selenium by electrons, with its polarisability, in the gas", "formula": "C6H6Se", "ligands": {"Ph": "phenyl"}, "about": "Each species is calculated as one molecule in vacuum, in its lowest form found. Molecules are chosen to fill series, and some have never been made.", "series": ["The ions of MHPh, in the gas", "The ions of SePhX, in the gas", "The ions of SeHX, in the gas", "The ions of SeH₂₋ₙPhₙ, in the gas"], "method": {"structure": "The lowest form found of the neutral, a singlet, from starts that the learned potential OrbMol-v2 proposed. It was relaxed in ωB97X-D3(BJ), in PySCF.", "cross_section": "The binary-encounter-Bethe (BEB) model of Kim and Rudd (Phys. Rev. A 50, 3954), a formula with no fitted constant, on the binding and kinetic energies of Hartree–Fock orbitals from PySCF 2.15.1. Those are in def2-TZVP. The level with the largest share (96%) of the orbital that ωB97X-D3(BJ)'s ion lacks is moved to ωB97M-V's vertical ionisation energy, as is any that lies above that, and the others keep Hartree–Fock's energies, which are often too deep. The rates depend strongly on those levels, so they're rougher than the peak. It's the total over all the ions that a collision gives, but leaves out excitation followed by autoionisation. Orbitals of like energies are listed together. Atoms beyond Ne have that basis uncontracted, and SBKJC core potentials, after Huo and Kim (Chem. Phys. Lett. 319, 576). Ionisation from those cores is left out.", "on_G₀W₀'s_levels": "The same sum, on ωB97X-D3(BJ)'s orbitals in that basis, with their binding energies from PySCF's G₀W₀ (density-fitted, by analytic continuation), and with no level moved. Each estimates a band of the photoelectron spectrum, without spin–orbit coupling, though beyond about 20 eV a real band often breaks up into satellites. Levels that DFT puts deeper than 40 eV only keep DFT's energies, and are marked so. A level's make-up is Löwdin's, in the free atoms' orbitals.", "dipole_and_polarisability": "ωB97M-V without its VV10 term, in PySCF, with all electrons in x2c-TZVPPall and diffuse functions. The polarisability is the electronic part alone, from the dipole in small static fields."}, "checks_against_measurements": ["On 13 measured peak cross sections of main-group molecules (etchants, CO2 and halides of Si, Ga, Ge and Sn), BEB on Hartree–Fock's levels is off by a mean of 1.54 Å² (20.6%), and it misses the limits that were set beforehand (20% in values, 50% in their differences, and 85% of those with the right sign). Its mean signed error is -9.8%, and its largest is 3.71 Å². Its differences between related molecules are 38% off, and 10 of the 11 that are clearly not zero have the right sign. On those 13, BEB on G₀W₀'s levels is off by 22.7%, and misses the limits too. On 7 more (alcohols, oxides of nitrogen and C2H2), which are too few to judge, the two are off by 12.5% and 20.6%, or 16.1% and 19.5% with a rough value for SiMe4.", "The rates, and the cross sections away from the peak, aren't checked.", "On 240 measured photoelectron bands up to 20 eV, of 50 small closed-shell molecules with no metal (matched in order), G₀W₀ is off by a mean of 0.24 eV (1.6%) and at most 1.0 eV, which passes the limit of 3% that was set beforehand. On 58 measured first bands of closed shells, many with heavy atoms, G₀W₀ is off by a mean of 0.15 eV (1.3%) and at most 0.5 eV, which passes the limit of 3% that was set beforehand. Radicals' aren't checked.", "On 16 measured polarisabilities (of hydrides, halides, three metallocenes and OsO4), ωB97M-V is off by a mean of 0.31 Å³ (3.6%), which passes the limit of 6% that was set beforehand, as do its trends. It had no case like this one, so this counts as unchecked."], "vertical_ionisation_energy_eV": {"ωB97M-V": 8.19, "PBE0-D3(BJ)": 8.04, "r²SCAN-D4": 7.98, "B2GP-PLYP-D3(BJ)": 8.16, "CCSD(T)": 8.27}, "Hartree–Fock_orbitals_[binding_eV,kinetic_eV,electrons]": [[8.2, 23.8, 2, "moved to the ionisation energy"], [9.4, 28.0, 2], [10.8, 20.7, 2], [12.2, 26.4, 2], [13.6, 34.5, 2], [13.9, 29.1, 2], [14.1, 23.3, 2], [15.3, 30.9, 2], [16.2, 32.0, 2], [17.3, 35.7, 4], [19.0, 26.3, 2], [21.9, 36.6, 2], [22.7, 38.5, 2], [25.3, 23.1, 2], [27.8, 42.2, 2], [28.3, 35.9, 2], [31.6, 38.5, 2], [306.1, 435.9, 12]], "BEB_cross_section_Å²": {"10 eV": 0.566, "12 eV": 1.57, "15 eV": 3.47, "20 eV": 7.02, "30 eV": 12.1, "50 eV": 16.1, "70 eV": 16.8, "100 eV": 16.1, "200 eV": 12.5, "500 eV": 7.23, "1000 eV": 4.35}, "its_peak": {"eV": 70, "Å²": 16.8}, "BEB_rate_coefficient_for_Maxwellian_electrons_m³_per_s": {"kT = 2 eV": {"value": 8e-16, "with_the_methods'_highest_and_lowest_ionisation_energies": [7.8e-16, 8.7e-16]}, "kT = 3 eV": {"value": 5.1e-15, "with_the_methods'_highest_and_lowest_ionisation_energies": [5e-15, 5.4e-15]}, "kT = 5 eV": {"value": 2.8e-14, "with_the_methods'_highest_and_lowest_ionisation_energies": [2.7e-14, 2.8e-14]}, "kT = 10 eV": {"value": 1.3e-13, "with_the_methods'_highest_and_lowest_ionisation_energies": [1.3e-13, 1.3e-13]}}, "on_G₀W₀'s_levels": {"G₀W₀_levels_[binding_eV,kinetic_eV,electrons,make-up]": [[8.2, 23.7, 2, "59% Se 4p, 40% C 2p"], [9.4, 30.1, 2, "98% C 2p"], [10.4, 23.2, 2, "64% C 2p, 34% Se 4p"], [11.5, 29.4, 2, "44% Se 4p, 39% C 2p"], [12.5, 37.6, 2, "67% C 2p, 30% H 1s"], [13.0, 25.8, 4, "62% C 2p"], [14.1, 31.0, 2, "57% C 2p, 23% H 1s"], [14.7, 32.8, 2, "71% C 2p, 25% H 1s"], [15.6, 35.9, 4, "64% C 2p"], [17.2, 26.5, 2, "57% C 2p, 26% H 1s"], [19.3, 38.0, 2, "49% C 2p, 26% C 2s"], [19.9, 39.0, 2, "52% C 2p, 30% C 2s"], [22.0, 27.5, 2, "38% Se 4s, 25% C 2p"], [23.7, 43.0, 2, "59% C 2s, 27% C 2p"], [24.1, 32.1, 2, "43% C 2s, 24% C 2p"], [26.6, 38.7, 2, "72% C 2s"], [280.0, 435.4, 12, "99% C 1s", "DFT's"]], "BEB_cross_section_Å²": {"10 eV": 0.556, "12 eV": 1.65, "15 eV": 3.95, "20 eV": 8.09, "30 eV": 13.8, "50 eV": 18.1, "70 eV": 18.8, "100 eV": 17.9, "200 eV": 13.8, "500 eV": 7.92, "1000 eV": 4.76}, "its_peak": {"eV": 68, "Å²": 18.8}, "BEB_rate_coefficient_for_Maxwellian_electrons_m³_per_s": {"kT = 2 eV": 8.6e-16, "kT = 3 eV": 5.7e-15, "kT = 5 eV": 3.1e-14, "kT = 10 eV": 1.4e-13}, "agreement": "Its first level, at 8.20 eV, is within 1% of ωB97M-V's vertical ionisation energy. Its peak is 12% above that on Hartree–Fock's levels, and its rate at kT = 3 eV is 11% above theirs."}, "in_ωB97M-V": {"dipole_moment_D": 0.93, "mean_polarisability_Å³": 14.9}, "atoms_in_ωB97X-D3(BJ)_Å": "Se 0.000 0.000 0.000; H -1.443 -0.141 0.202; C -1.357 0.854 -2.425; C -1.388 1.335 -3.735; C -0.201 1.618 -4.414; C 1.023 1.417 -3.772; C 1.061 0.934 -2.463; C -0.130 0.652 -1.785; H -2.293 0.638 -1.904; H -2.352 1.490 -4.228; H -0.229 1.995 -5.440; H 1.959 1.635 -4.293; H 2.024 0.778 -1.968", "run_times": ["ωB97X-D3(BJ) relaxations of a neutral species, with its vibrations, and its single points in four functionals and with spin–orbit coupling, and its ions at that structure, its Hartree–Fock orbitals and its dipole in small fields, in PySCF (13 atoms): 344 s on 8 vCPUs (Intel Xeon).", "ωB97X-D3(BJ) single points of a neutral and its cation, with the neutral's Hartree–Fock orbitals and G0W0 levels, in PySCF (13 atoms): 117 s on 4 vCPUs (AMD EPYC)."]}